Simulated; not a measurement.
{"step": "NiCp(NO)* → Ni(cyclo[CCHCHCHCH])(NO)* + H*", "covered_by": "Ni*, 21 in the cell, or 22.4 a nm²", "abbreviations": {"Cp": "cyclopentadienyl, C5H5"}, "face": "NiAl(110)", "about": "Part of a network of reactions for the thermal atomic layer deposition of NiAl on itself. The slab was cut from the crystal at rev-vdW-DF2's lattice (a = 2.881 Å), and is 6.2 Å thick, with its lowest 50% of atoms held and Al and Ni outermost. In rev-vdW-DF2 it had the lowest surface energy of 8 endings of 5 low-index faces that aren't polar, each in its smallest cell, at chemical potentials midway between those of the film's equilibria with its two neighbouring solids. In rev-vdW-DF2's tests of this slab with Cl, CO and an adatom, a finer k-mesh than the energies' moved an energy of adsorption by up to 0.02 eV (1.2%), a wider cell (where the site was the same) by 0.01 eV (1.1%), and more held layers by 0.04 eV (2.9%), where the percentages are of those energies' mean size.", "method": "Plane-wave PAW DFT in our DFT code. rev-vdW-DF2 made the structures and vibrations, from starts that learned potentials proposed, and r²SCAN+rVV10, optB88-vdW and RPBE are single points on those structures. optB88-vdW is close kin to rev-vdW-DF2, so their agreement shows little. RPBE has no dispersion, so it binds large fragments too weakly, to the slab and to each other. A star marks what is adsorbed. Energies are electronic, with no zero-point energy unless they say so. PET-MAD ran with D3 dispersion. The slab is Al32Ni32, with its lowest 32 atoms held, in a cell of 0.94 nm² by 27.5 Å, with a dipole correction. Its k-mesh is 2×2 shifted for structures and 3×3 for energies, which are extrapolated from a Gaussian smearing of 0.2 eV. Each energy had a search for lower electronic states. rev-vdW-DF2's also tested for a magnet, and the other methods have spin only where it found one. In a bond or a structure the slab's atoms are marked (s) and the layer's (l), and z is from the slab's highest atom under the layer alone. Atoms count as bonded within 1.22 times the sum of their covalent radii plus 0.1 Å, and hollows of different stacking aren't told apart. Wavenumbers are with the slab held still, so by the reduced mass the stretch of a bond to one of its atoms is too low, by up to about half where that atom is much the lighter. The layer is held still too, so the stretch of a heavy atom's bond to one of its light atoms can be several times too low. The layer serves as the surface. Its atoms stay near their places in the lowest arrangement found in which all touch the slab, and none of the slab's moves by over about 1.8 Å. Each energy is taken against that layer alone. Whatever the equation names is added to the whole layer. Whether such a layer would form, or last at a process's temperature, isn't tested here. Each reactant and product is at its lowest found, in a cell of its own with the whole layer.", "the_layer_alone_in_rev-vdW-DF2": {"copies_by_their_bonds": {"Ni to 1 Al and 1 Ni": 8, "Ni to 2 Al and 1 Ni": 6, "Ni to 1 Al": 4, "Ni to 2 Al and 2 Ni": 2, "Ni to 1 Ni": 1}, "contacts_of_bonding_length_between_copies": {"Ni–Ni": 63}}, "search": "The learned potential PET-MAD began 18 scans and 40 guesses with the bonds half made, and refined the lowest. DFT tried 2 of its lowest paths, and a lower one may exist. Moves between sites are taken to be faster than the step.", "known_errors": ["Against 15 barriers of small molecules on Ru, Rh, Ir and NiAl, derived from measurements (three are those of functionals that match molecular beams, one of them RPBE), the mean absolute error was 0.41 eV (46% of the mean size) in rev-vdW-DF2, 0.50 (55%) in r²SCAN+rVV10, 0.35 (39%) in optB88-vdW and 0.16 (18%) in RPBE. On average rev-vdW-DF2 put the 7 from the gas 0.56 eV (77%) too low, the 5 splittings on the surface 0.29 eV (31%) too low and the 3 recombinations 0.28 eV (22%) too high. In rev-vdW-DF2, 29 differences between them of over 0.2 eV (0.87 on average) were 58% off, and 86% had the right sign. So rev-vdW-DF2 missed our pass mark (0.2 eV and 25%, with differences under 50% off and 85% right in sign). RPBE met it. Trends between faces are barely tested. No measured case had a halogen, a precursor or a large ligand, or was on Mo or a silicide.", "In all 26 whole reactions that were checked against tabulated enthalpies (of metal halides, carbonyls and RuO₄), all four methods put the way from the gaseous precursor to the film too far uphill, by a mean 1.6 to 1.9 eV a molecule (47% to 57% of the mean size). Their spread doesn't show this error, and how it's shared among the steps is unknown.", "That check is of clean faces. Among spectators only two values were checked, water's binding among O on Ru and CO's barrier to burning among O on Rh (with 0.44 of a layer, against the measured 0.5), and the mean absolute error was 0.18 eV (20% of the mean size) in rev-vdW-DF2, 0.33 (37%) in r²SCAN+rVV10, 0.18 (21%) in optB88-vdW and 0.27 (30%) in RPBE. These are too few for a pass.", "A lower arrangement may exist. A fragment that is no step's reactant has seldom had such a start.", "Of 161 random states and tops on covered faces, a search twice as long from another seed found one lower by over 0.1 eV for 29 (18%), by 1.12 eV at most, and only a higher one for 25. It found one for 1 of the 2 that had none.", "In 14 random cases with no spin in the narrower cells, VASP's r²SCAN+rVV10 gave the saddles' heights over their two ends within 0.008 eV of this program's on average (1.0% of their mean size), and 0.04 eV at worst."], "outcome": "The top is a saddle that was converged on DFT's forces, with a negative curvature along its mode. DFT relaxations from its two sides gave the structures before and after it. Those could stop at 0.05 eV/Å, so either may be a shelf and no true minimum.", "top_above_the_reactants_eV": {"covered": {"rev-vdW-DF2": 0.88, "r²SCAN+rVV10": 0.95, "optB88-vdW": 0.89, "RPBE": 0.69, "range": "0.26 eV, 30% of their mean size (0.07 eV without RPBE)"}, "clean": {"rev-vdW-DF2": 1.54, "r²SCAN+rVV10": 1.52, "optB88-vdW": 1.66, "RPBE": 1.88}}, "top_above_the_free_molecule_eV": {"covered": {"rev-vdW-DF2": -2.63, "r²SCAN+rVV10": -2.59, "optB88-vdW": -2.85, "RPBE": -2.06, "range": "0.79 eV, 31% of their mean size (0.26 eV without RPBE)", "signs": "agree"}, "clean": {"rev-vdW-DF2": -0.57, "r²SCAN+rVV10": -0.98, "optB88-vdW": -0.57, "RPBE": 1.3}}, "rise_of_the_top_from_the_clean_face_eV": {"rev-vdW-DF2": -2.06, "r²SCAN+rVV10": -1.61, "optB88-vdW": -2.28, "RPBE": -3.37, "range": "1.76 eV, 76% of their mean size (0.67 eV without RPBE)", "signs": "agree"}, "rates": {"about": "By transition-state theory, at kT/h over the highest in free energy of the top and the two sides, with no tunnelling, diffusion or count of equivalent paths. Where two fragments meet, a constant is per site, and is to be multiplied by both coverages. The adsorbate's atoms vibrate harmonically on a rigid slab, with imaginary modes and those under 50 cm⁻¹ raised to that, which understates the entropy of what is loosely bound. They leave out the layer's own vibrations and the entropy of its arrangements. The products apart have no energy here, so no rise to them is counted.", "°C": [200, 300, 400], "forward": {"rev-vdW-DF2_zero_point_change_to_the_top_eV": -0.14, "rev-vdW-DF2_prefactor_over_the_top_at_300_°C_per_s": "5.2e+12", "log10_rate_constant_per_s": {"rev-vdW-DF2": [4.8, 6.3, 7.3], "r²SCAN+rVV10": [4.1, 5.7, 6.8], "optB88-vdW": [4.7, 6.2, 7.2], "RPBE": [6.8, 7.9, 8.7], "range": [2.7, 2.2, 1.9], "range_without_RPBE": [0.7, 0.6, 0.5]}}, "from_the_gas": {"about": "Of an ideal gas that is trapped at every collision, and then either leaves or takes this step, on 15 sites a nm².", "collisions_per_site_and_s_at_10_Pa": [6500.0, 5900.0, 5500.0], "log10_chance_per_collision": {"rev-vdW-DF2": [0.0, 0.0, 0.0], "r²SCAN+rVV10": [0.0, 0.0, 0.0], "optB88-vdW": [0.0, 0.0, 0.0], "RPBE": [0.0, 0.0, 0.0], "range": [0.0, 0.0, 0.0], "range_without_RPBE": [0.0, 0.0, 0.0]}}}, "in_rev-vdW-DF2": {"apart": {"NiCp(NO)*": "Ni to 6 Ni; C to 1 Ni (×5); N to 1 Ni", "H*": "H to 3 Ni"}, "along_the_path": {"before": {"eV_against_the_top_on_the_structures_mesh": -0.74, "parting_C2–H3_Å": 1.11, "bonded": "Ni to 7 Ni; C to 2 Ni; C to 1 Ni (×3); N to 1 Ni"}, "top": {"eV_against_the_top_on_the_structures_mesh": 0.0, "parting_C2–H3_Å": 1.89, "bonded": "Ni to 7 Ni; C to 2 Ni; H to 1 Ni; C to 1 Ni (×3); N to 1 Ni"}, "after": {"eV_against_the_top_on_the_structures_mesh": -0.71, "parting_C2–H3_Å": 3.51, "bonded": "Ni to 7 Ni; C to 2 Ni; H to 3 Ni; C to 1 Ni (×3); N to 1 Ni"}}, "at_the_top": {"bonds_to_the_slab_Å": {"Ni1–Ni(l)": [2.41, 2.49, 2.56, 2.58, 2.58, 2.58, 2.67], "C2–Ni(l)": [1.86, 2.01], "H3–Ni(l)": [1.48], "C4–Ni(l)": [2.07], "C8–Ni(l)": [2.03], "C10–Ni(l)": [2.05], "N12–Ni(l)": [1.76]}, "own_bonds_Å": {"C2–C4": 1.46, "Ni1–C6": 2.09, "C4–C6": 1.46, "C6–C8": 1.46, "C2–C10": 1.48, "C8–C10": 1.43, "Ni1–N12": 1.81, "N12–O13": 1.2}, "bader_charge_e": -0.59, "bader_charges_e": {"Ni1": 0.35, "C2": -0.21, "C4": -0.13, "C6": -0.12, "C8": -0.11, "C10": -0.11, "N12": -0.06, "O13": -0.4}, "work_function_eV": {"the_layer_alone": 5.3, "with_it": 4.74}, "moment_of_the_cell_μB": {"the_layer_alone": 1.3, "with_it": 4.17}, "wavenumbers_cm-1": "492i 40 89 131 151 156 164 219 225 276 288 320 329 341 422 534 575 589 731 758 767 781 820 852 944 979 1012 1040 1110 1228 1259 1327 1340 1557 1872 3080 3092 3097 3107", "structure_Å": "Ni1 0.00 0.00 3.62; C2 0.60 3.12 4.40; H3 1.73 4.57 4.84; C4 1.04 1.82 4.90; H5 2.06 1.56 5.16; C6 -0.13 1.10 5.39; H7 -0.07 0.30 6.13; C8 -1.26 2.02 5.32; H9 -2.19 1.87 5.87; C10 -0.84 3.23 4.70; H11 -1.39 4.17 4.67; N12 0.69 -1.53 4.31; O13 0.89 -1.96 5.41; Ni(l) -0.53 -1.25 1.43; Ni(l) 1.15 1.97 2.84; Ni(l) 1.22 -2.06 2.72; Ni(l) -0.81 1.20 1.37; Ni(l) -2.27 -0.34 2.67; Ni(l) -1.67 1.94 3.34; Ni(l) 1.50 0.10 1.53; Ni(l) 1.60 4.32 3.38"}}, "notes": ["NiCp(NO)* is bound differently on the clean face (Ni to 1 Al and 2 Ni; N to 2 Al and 1 Ni; O to 1 Al), so the two faces' values are of unlike states.", "The top's structure and vibrations were found without spin. Its single point has spin, which lowers it by 0.02 eV in rev-vdW-DF2.", "The two faces' tops are bound in unlike ways, so their difference includes a change of path."], "doubts": ["Some of these results are doubtful; see the notes after them."], "notes_on_the_results": {"doubts": ["NiCp(NO)* moves distant atoms of the slab or the layer by up to 0.65 Å, so its energy may include a change of the face itself.", "NiCp(NO)* has a moment in r²SCAN+rVV10 that differs from rev-vdW-DF2's by over 2 μB, so that energy may include the slab's own magnetism.", "In rev-vdW-DF2 1 of 5 starts of NiCp(NO)* didn't stay as they were. The lowest of those moved an atom of the surface by 2.2 Å, 0.17 eV above the given state.", "H* has a moment in r²SCAN+rVV10 that differs from rev-vdW-DF2's by over 2 μB, so that energy may include the slab's own magnetism.", "The top moves distant atoms of the slab or the layer by up to 0.77 Å, so its energy may include a change of the face itself.", "The top has a moment in r²SCAN+rVV10 that differs from rev-vdW-DF2's by over 2 μB, so that energy may include the slab's own magnetism.", "The layer alone has a moment in r²SCAN+rVV10 and RPBE that differs from rev-vdW-DF2's by over 2 μB, so that energy may include the slab's own magnetism.", "The layer alone had the program's warning on its electronic state: unconfirmed state."]}, "run_times": ["a search for a fragment's layers with the learned potential PET-MAD (86 atoms): 1,406 s on 16 vCPUs (AMD EPYC).", "anneals by molecular dynamics, and relaxations with a learned potential, and not DFT (85 atoms): 86 s on one shared H100.", "relaxations with a learned potential, and not DFT (85 atoms): 1 s on one shared H100.", "rev-vdW-DF2 relaxation of a slab in our DFT code, 5 runs (85 atoms): 142 to 234 s each on 16 vCPUs (AMD EPYC).", "rev-vdW-DF2 single point on a slab in our DFT code, with a search for lower electronic states, 4 runs (85 to 98 atoms): 185 to 684 s each on 16 vCPUs (AMD EPYC).", "a search for a fragment's poses with the learned potential PET-MAD (98 atoms): 1,317 s on 16 vCPUs (Intel Xeon).", "a search for a step's saddles with the learned potential PET-MAD (98 atoms): 618 s on 16 vCPUs (AMD EPYC).", "rev-vdW-DF2 search for a saddle and its ends in our DFT code, with the learned potential PET-MAD choosing the steps (98 atoms): 1,021 s on 16 vCPUs (AMD EPYC).", "r²SCAN+rVV10 single point on a slab in our DFT code, with a search for lower electronic states, 2 runs (85 to 98 atoms): 561 to 2,721 s each on 16 vCPUs (AMD EPYC, Intel Xeon).", "optB88-vdW single point on a slab in our DFT code, with a search for lower electronic states, 2 runs (85 to 98 atoms): 390 to 2,156 s each on 16 vCPUs (Intel Xeon).", "RPBE single point on a slab in our DFT code, with a search for lower electronic states, 2 runs (85 to 98 atoms): 414 to 1,412 s each on 16 vCPUs (Intel Xeon).", "rev-vdW-DF2 force constants of an adsorbate by finite differences in our DFT code, 3 runs (98 atoms): 353 to 1,780 s each on 16 vCPUs (AMD EPYC, Intel Xeon)."]}